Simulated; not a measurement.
{"formula": "Y3Cu4Ge2Si2", "space_group": "Immm", "property": "optical response and colour of a metal", "method": {"name": "r²SCAN", "program": "dft", "known_error": "In our tests on 21 metals, its reflectance near 633 nm missed the measured one by 4 percentage points in the median, but by 19 to 28 in copper, TiN and AuAl₂, and in an earlier test by 38 in VN."}, "notes": ["The spectrum is that of independent particles, without local fields or spin–orbit coupling. The free electrons' damping isn't calculated, but taken as 0.1 eV. The transitions between bands are smeared by 0.1 eV, and their lifetimes, which would smooth peaks and dips, are left out.", "A reflectance is a flat surface's at normal incidence, and the colour is that of its mirror reflection in daylight. They and ε are means over polarisations. The film is free-standing and has that mean ε, and the sunlight is AM1.5G. The sphere is far smaller than the wavelength, and a value for a range is a mean over photon energy. The dip is the lowest clear local minimum from 390 to 750 nm, and its place is only rough.", "r²SCAN puts the filled d bands of Cu too high, so any transitions from them begin too low, in a true metal by some tenths of an eV.", "The lowest plasmon is taken as the first energy at which ε₁ rises through zero with an ε₂ under 2, or under 5 if that zero is sharp. The strongest peak of energy loss can lie far higher. Over 8 eV ε₁ often grazes zero, so the plasmon can be many eV wide, and another zero could have counted. Its energy hasn't been tested against measurement."], "values": {"unscreened_plasma_energy_of_free_electrons_eV": 3.15, "least_unscreened_plasma_energy_over_polarisations_eV": 2.38, "polarisation_of_plasmon_and_onset": "along a", "lowest_plasmon_eV": 15.76, "interband_onset_eV": null, "reflectance_percent": {"450 nm": 46, "550 nm": 45, "633 nm": 48, "650 nm": 49}, "permittivity_at_633_nm": {"ε1": 7.2, "ε2": 19}, "dip_in_reflectance": {"wavelength_nm": 550, "reflectance_percent": 45}, "interband_ε2": {"0.5 eV": 38, "0.75 eV": 18, "1 eV": 14, "1.25 eV": 14, "1.5 eV": 15, "2 eV": 18, "3 eV": 16, "5 eV": 9.1}, "colour_CIELAB": {"L*": 74, "a*": 2, "b*": -1, "C*": 2}, "sunlight_absorbed_by_an_opaque_piece_percent": 52, "daylight_through_a_10_nm_film_percent": 26, "width_of_hyperbolic_range_eV": 0.0, "absorption_of_a_small_sphere_in_water_um2_per_um3": {"400 to 700 nm": 12, "700 to 1350 nm": 5.0}, "mean_interband_ε2_from_800_to_2500_nm": 18}, "structure": {"cell": {"a": 4.133, "b": 6.577, "c": 13.806}, "sites": [["Y", "2a", 0, 0, 0], ["Y", "4j", 0.5, 0, 0.3698], ["Cu", "8l", 0, 0.3106, 0.3256], ["Ge", "4h", 0, 0.1919, 0.5], ["Si", "4i", 0, 0, 0.2166]], "relaxed_in": "r²SCAN", "starting_structure": "a calculated one from the Open Quantum Materials Database"}, "ground_state": {"method": "r²SCAN", "program": "dft", "energy_above_hull_meV_per_atom": 14, "magnetic_order": "none"}, "notes_on_the_results": {"notes": ["The free electrons' plasma energy is 3.15 eV (3.9 along a, 3.0 along b and 2.4 along c). The plasmon is given for light polarised along a, where the crystal conducts best. That polarisation's ε₁ first rises through zero at 1.08 eV, but with an ε₂ of 13 that is too damped to count as a plasmon. The lowest zero that is sharp, or has little loss, is the plasmon at 15.76 eV.", "Up to 8 eV, the mean ε₂ of the transitions between bands has local peaks of 38 at 0.4 eV and 22 at 1.8 eV. For light polarised along a, the ε₂ of the transitions between bands is already over 1 at 0.3 eV, the lowest energy that is looked at, so no onset is given. A clear window, in which it stays under 1 just above the plasmon, is looked for only where the plasmon lies under 5 eV.", "At 633 nm, depending on the polarisation, it reflects 49% along a, 47% along b and 50% along c, a contrast of 3 points.", "The absorption of a small sphere of it in water has no strong, clear peak between 0.5 and 5 eV, but rises to 57 μm² per μm³ by 5 eV. The sphere's plasmon needs ε₁ near −3.5 and a small ε₂.", "From 0.39 eV to 1.08 eV, ε₁ is negative for one polarisation and positive for another, and that is the widest of several such stretches. But to count as hyperbolic it has to be larger in size than ε₂ in both, and no such range is 0.05 eV wide. Within that stretch it comes nearest at 0.77 eV, where ε is −14 + 23i along a, −7.2 + 19i along b and 11 + 17i along c."]}, "run_times": {"this_property": ["r²SCAN single point with independent-particle optics (11 atoms, 432 k-points, 144 bands, k·p interpolation between the k-points): 2.2 min on 4 vCPUs (AMD EPYC)."]}}